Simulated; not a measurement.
{"material": "amorphous As₄₂Se₃₅Te₂₃", "nominal_atomic_percent": {"As": 42.0, "Se": 35.0, "Te": 23.0}, "how_its_cells_were_made": "A learned potential (a NEP) cooled 6 melts of about 100 atoms (starting temperature 1200 K) at 0.7 K/ps, under 0.3 GPa, and another, PET-MAD, annealed them. VASP, in r²SCAN+rVV10 without spin, then relaxed each glass's atoms and volume at 0 K. The melts were cooled under a load, which was chosen to bring six trial glasses near their measured densities. So fast a quench leaves more disorder than a real glass has, and the composition may really crystallise or unmix.", "cell": "Number 3 of 6. One cell's values scatter about the glass's.", "atoms_in_the_cell": {"As": 42, "Se": 35, "Te": 23}, "structure": {"method": "A learned potential's quench, last relaxed in r²SCAN+rVV10 by our DFT code.", "cubic_cell_side_angstrom": 14.589, "positions_angstrom": {"As": [[12.06, 1.64, 3.44], [9.48, 8.27, 4.92], [5.22, 8.38, 0.97], [4.09, 7.54, 6.12], [14.29, 6.61, 13.81], [1.74, 4.19, 11.8], [3.58, 5.69, 12.57], [6.98, 0.64, 1.24], [9.37, 5.42, 9.67], [2.78, 2.16, 5.19], [11.94, 5.8, 14.1], [5.91, 5.1, 1.37], [13.8, 0.7, 4.98], [11.07, 5.46, 3.02], [5.2, 13.51, 6.35], [6.84, 10.04, 13.54], [10.94, 12.4, 2.47], [12.74, 12.25, 11.18], [0.97, 1.14, 13.93], [0.53, 7.73, 6.91], [2.91, 10.12, 3.36], [2.66, 7.93, 9.91], [8.02, 5.44, 6.29], [10.17, 1.87, 0.06], [1.86, 1.64, 8.71], [5.84, 12.2, 14.14], [0.28, 12.49, 3.24], [8.55, 13.71, 6.68], [9.92, 8.26, 1.28], [13.52, 13.62, 9.28], [12.04, 13.79, 5.88], [4.27, 1.77, 11.6], [12.56, 5.12, 7.94], [3.04, 2.49, 1.94], [8.95, 12.64, 11.57], [5.97, 11.64, 1.98], [9.17, 5.85, 1.48], [13.37, 1.83, 7.13], [3.51, 11.45, 13.74], [0.7, 9.84, 12.16], [12.65, 12.04, 4.26], [6.48, 0.91, 9.08]], "Se": [[8.73, 14.53, 14.29], [3.92, 11.46, 11.36], [11.57, 3.38, 6.61], [11.92, 7.68, 2.49], [3.37, 9.06, 14.22], [8.7, 14.48, 8.98], [10.61, 6.55, 7.97], [12.31, 4.24, 1.32], [1.56, 14.39, 7.22], [7.28, 13.45, 2.85], [6.39, 0.63, 11.53], [1.1, 1.01, 1.74], [13.3, 8.69, 13.08], [3.7, 12.27, 2.52], [6.5, 6.72, 14.24], [1.67, 6.27, 8.45], [4.9, 13.74, 8.74], [14.5, 9.89, 9.91], [4.39, 1.29, 3.53], [4.36, 6.26, 10.36], [2.13, 3.95, 3.67], [6.83, 0.7, 6.04], [7.38, 6.21, 3.04], [1.09, 3.57, 14.04], [9.65, 11.3, 9.63], [10.34, 0.43, 4.63], [7.28, 4.93, 8.48], [8.71, 9.49, 2.98], [13.49, 6.17, 5.99], [0.09, 5.95, 11.51], [9.48, 3.38, 12.85], [0.7, 3.28, 7.26], [7.01, 11.86, 6.46], [7.55, 7.87, 6.31], [1.95, 7.36, 4.97]], "Te": [[3.72, 6.41, 1.96], [0.06, 1.06, 10.55], [10.21, 10.28, 6.42], [6.05, 9.98, 11.05], [12.11, 10.84, 0.71], [5.99, 4.36, 4.98], [10.89, 9.28, 10.51], [9.32, 10.91, 13.51], [12.93, 10.08, 5.96], [11.11, 14.14, 11.98], [3.77, 9.4, 7.98], [1.04, 12.16, 8.78], [0.19, 12.34, 12.81], [4.35, 3.27, 6.99], [3.5, 0.42, 13.71], [5.14, 9.43, 4.59], [1.48, 11.25, 5.3], [12.46, 14.34, 1.6], [5.42, 3.84, 12.74], [8.86, 7.57, 11.22], [8.65, 2.44, 2.2], [0.07, 10.3, 1.78], [11.86, 4.01, 12.19]]}}, "density": {"method": "The volume that VASP's r²SCAN+rVV10 gave after the learned potential's quench.", "known_error": "It was about 4% under the measured density in 32 chalcogenide glasses and films.", "g_per_cm3": 4.73}, "thermal_conductivity": {"method": "Calculated by the harmonic theory of Allen and Feldman, in r²SCAN+rVV10 without spin, by our plane-wave PAW DFT code. That relaxed the cell's atoms again at its volume, to 0.003 eV/Å, and found its force constants by perturbation theory, at 300 eV and Γ. They were interpolated to 4×4×4 wavevectors, with the long-ranged forces of the Born charges. A mode's diffusivity sums its couplings to the others by the heat flux, and we gave that sum's delta function a Gaussian's standard deviation of 0.35 meV, which is four spacings of the lower half of the modes. The modes have Bose–Einstein statistics, and the structure is frozen at every temperature. Anharmonicity, the long free paths of sound waves, any electrons' heat and a film's interfaces are left out.", "known_error": "It usually reads low, and it failed its check on changes. For about 35 chalcogenide glasses and films at room temperature, it gave a median of about 0.75 of the measured value, and 0.6 to 1.15 for eight in ten. Most bulk selenides read about 0.7, as did Ge₂Sb₂Te₅, the best-measured film, while one laboratory's films and two Te-rich glasses mostly read high. It followed the changes among bulk Ge–Ga–Se glasses, but among like tellurides it did worse than assuming none. Other temperatures are unchecked, and many such glasses soften or crystallise below 600 K.", "at_300_k_w_per_m_k": 0.124, "along_x_y_and_z_at_300_k_w_per_m_k": [0.124, 0.128, 0.121], "by_temperature_w_per_m_k": {"100 K": 0.114, "150 K": 0.12, "200 K": 0.122, "250 K": 0.124, "300 K": 0.124, "400 K": 0.125, "500 K": 0.125, "600 K": 0.126}}, "dielectric_response": {"method": "Perturbation theory in r²SCAN+rVV10 by our DFT code, on one shifted k-point, with the ions' part from the harmonic modes at Γ. One soft mode can dominate that part in a cell.", "known_error": "These weren't checked against measurements, and defect levels in a quenched cell's gap can inflate them. In 99 chalcogenide cells the electronic constant was a median 6% above that of a method in VASP, and the static one 9%. In this cell, the program warned that the k-points may be too few for this response.", "electronic_dielectric_constant": 10.1, "static_dielectric_constant": 13.7, "mean_born_charges_e": {"As": 1.25, "Se": -1.28, "Te": -0.33}}, "run_times": ["r²SCAN+rVV10 relaxation, perturbation theory with a field and Allen–Feldman sums in our DFT code (100 atoms): 1,016 s on 16 vCPUs (AMD EPYC)."]}